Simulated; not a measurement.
{"formula": "C18H24N10O12Zn", "space_group": "P-1", "property": "orbital make-up of the electronic states", "method": {"name": "r²SCAN+rVV10, with Löwdin's projections of the states", "program": "our DFT code", "known_error": "In our tests on 61 crystals, our DFT code and VASP agreed within 0.05 eV on a centre and 1 point on a share nine times in ten, but another choice of orbitals often changes a share by 10 to 60% of itself, and typically moves a centre by 0.1 eV, or by 0.3 for an early metal's d and 0.7 for a metal's p."}, "notes": ["Our DFT code projects the states on free atoms' orbitals, made orthogonal by Löwdin's method, and our own script averages over energy, so counts and shares are approximate.", "A shell's centre is the mean energy of the middle 80% of its filled states, over all its element's atoms, and its marks are the means around their 10% and 90% points. Its count includes its share of the bonds, so a formally empty shell has one too.", "What a shell has below the lowest energy that is counted, as in the 2s bands of N, O and F, is left out, so its count can be short.", "In our tests against measurement (in arXiv:1505.05245 and arXiv:2007.11150), r²SCAN put the d states of Zn and Cd 1.6 to 3.2 eV too high.", "Energies are from the valence-band top, and states are counted down to −12 eV, or −17 for Zn 3d. A shell may have gaps between its marks, so its centre is a mean and needn't be a level. Weight in a distant band can pull a mark far out, and the centre too.", "The shares of the highest filled and the lowest empty state are means over any states that are degenerate with them. Those within 0.3 eV can differ, since a flatter band nearby can outweigh that state.", "The rest of the states lies in shells that aren't named, such as most elements' outer s, or in no orbital, as between the atoms. Most metals' empty p shells aren't projected on, so their neighbours' counts and shares take in part of that weight.", "The remaining notes are on the crystal's structure and ground state.", "In a crystal of molecules, the gap in r²SCAN+rVV10 was typically 35 to 45% narrower than by G₀W₀ in our tests."], "values": {"filled_shells": {"Zn 3d": {"electrons_per_atom": 10.0, "centre_eV": -3.36, "lower_mark_eV": -5.0, "upper_mark_eV": -1.3}, "C 2p": {"electrons_per_atom": 2.5, "centre_eV": -4.65, "lower_mark_eV": -9.3, "upper_mark_eV": -0.6}, "O 2p": {"electrons_per_atom": 4.8, "centre_eV": -2.92, "lower_mark_eV": -7.0, "upper_mark_eV": -0.3}, "N 2p": {"electrons_per_atom": 3.3, "centre_eV": -5.16, "lower_mark_eV": -9.5, "upper_mark_eV": -1.6}, "H 1s": {"electrons_per_atom": 0.5, "centre_eV": -6.31, "lower_mark_eV": -8.6, "upper_mark_eV": -3.1}}, "shares_within_0.3_eV_of_the_valence_band_top_percent": {"O 2p": 69, "C 2p": 18, "Zn 3d": 5, "N 2p": 5, "the rest": 2}, "shares_within_0.3_eV_of_the_conduction_band_bottom_percent": {"C 2p": 45, "N 2p": 44, "O 2p": 7, "the rest": 3}, "shares_of_the_highest_filled_state_percent": {"O 2p": 80, "Zn 3d": 13, "C 2p": 3, "N 2p": 1, "the rest": 3}, "shares_of_the_lowest_empty_state_percent": {"C 2p": 46, "N 2p": 43, "O 2p": 7, "the rest": 4}}, "structure": {"cell": {"a": 7.232, "b": 6.972, "c": 12.713, "alpha": 85.78, "beta": 83.56, "gamma": 65.4}, "sites": [["Zn", "1a", 0, 0, 0], ["C", "2i", 0.1764, 0.8522, 0.325], ["C", "2i", 0.1852, 0.9092, 0.2093], ["C", "2i", 0.26, 0.3888, 0.1738], ["C", "2i", 0.3144, 0.3031, 0.3657], ["C", "2i", 0.2994, 0.691, 0.6651], ["C", "2i", 0.3894, 0.3444, 0.2648], ["C", "2i", 0.3782, 0.7327, 0.5653], ["C", "2i", 0.4295, 0.2637, 0.451], ["C", "2i", 0.4171, 0.6531, 0.7497], ["O", "2i", 0.0323, 0.934, 0.1626], ["O", "2i", 0.0783, 0.407, 0.1942], ["O", "2i", 0.0443, 0.6964, 0.9793], ["O", "2i", 0.3163, 0.9364, 0.9666], ["O", "2i", 0.3405, 0.4066, 0.0825], ["O", "2i", 0.345, 0.9251, 0.1708], ["N", "2i", 0.0219, 0.8227, 0.3839], ["N", "2i", 0.0775, 0.7736, 0.4801], ["N", "2i", 0.262, 0.2073, 0.7815], ["N", "2i", 0.2626, 0.7744, 0.4768], ["N", "2i", 0.3293, 0.8219, 0.382], ["H", "2i", 0.0025, 0.6515, 0.9176], ["H", "2i", 0.1566, 0.5755, 0.0105], ["H", "2i", 0.1463, 0.3563, 0.7928], ["H", "2i", 0.1641, 0.303, 0.3776], ["H", "2i", 0.1495, 0.6891, 0.6771], ["H", "2i", 0.2181, 0.1394, 0.7263], ["H", "2i", 0.2738, 0.1195, 0.8516], ["H", "2i", 0.3441, 0.9537, 0.0393], ["H", "2i", 0.3715, 0.2312, 0.5293], ["H", "2i", 0.3581, 0.6207, 0.8279], ["H", "2i", 0.4033, 0.2064, 0.7601], ["H", "2i", 0.4249, 0.7972, 0.9472]], "relaxed_in": "r²SCAN+rVV10", "starting_structure": "a measured one from the Crystallography Open Database"}, "ground_state": {"method": "r²SCAN+rVV10", "program": "our DFT code", "energy_above_hull_meV_per_atom": 182, "magnetic_order": "none"}, "run_times": {"this_property": ["Our DFT code, r²SCAN+rVV10 single point with density of states (65 atoms, 48 k-points, 405-point k-mesh for the density of states): 2.7 min on 16 vCPUs (AMD EPYC)."]}}